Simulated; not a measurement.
{"formula": "Ni4Pt5", "space_group": "I4/mmm", "property": "electric field gradients and quadrupole couplings", "method": {"name": "r²SCAN", "program": "our DFT code", "known_error": "These runs use our DFT code's usual PAW data, as the ground state did."}, "notes": ["The gradients are for atoms at rest. Vzz is the tensor's principal value of largest size. A coupling is the size of eQVzz/h, for the isotope's tabulated quadrupole moment Q (Stone, IAEA, INDC(NDS)-0833, 2021). A site's number counts its element's sites in the structure's order.", "Spin–orbit coupling is left out, which can move the gradients at and beside Pt. In our tests it moved some heavy elements' by next to nothing, and Bi's in Bi₂Se₃ by over half.", "The gradients are those of the magnetic state, whose order, uneven filling of the orbitals or slight distortion can give a site a gradient or an asymmetry that the structure's symmetry forbids. Where it makes a site's atoms differ, the largest is given. An NQR line leaves out the hyperfine field of that order, which would split it.", "The remaining notes are on the crystal's structure and ground state.", "r²SCAN can give a metal moments that are too large, or that the real one lacks, and can choose the wrong order."], "caution": "Some of these results are doubtful; see the notes after them.", "structure": {"cell": {"a": 8.08, "c": 3.707}, "sites": [["Ni", "8h", 0.3325, 0.3325, 0], ["Pt", "2a", 0, 0, 0], ["Pt", "8i", 0.3255, 0, 0]], "relaxed_in": "r²SCAN", "starting_structure": "a calculated one from the Alexandria database"}, "values": {"sites": {"Ni": {"Vzz_1e21_V_per_m2": 0.68, "asymmetry": 0.98, "isotope": "61Ni", "quadrupole_coupling_size_MHz": 2.66, "highest_NQR_line_MHz": 1.53}, "Pt1": {"Vzz_1e21_V_per_m2": 11.6, "asymmetry": 0.0, "Vzz_axis": "along c"}, "Pt2": {"Vzz_1e21_V_per_m2": 1.94, "asymmetry": 0.9, "Vzz_axis": "at right angles to c (towards a neighbouring Ni)"}}}, "ground_state": {"method": "r²SCAN", "program": "our DFT code", "energy_above_hull_meV_per_atom": 41, "magnetic_order": "ferromagnetic"}, "notes_on_the_results": {"notes": ["At Pt2, a coarser mesh of k-points changes the gradient by 9%.", "By Löwdin's projections in our DFT code, Pt1's d orbitals hold 8.99 electrons, and dxy + dx²−y² − (dxz + dyz)/2 − dz² is −0.10, with z along the axis of Vzz; Pt2's d orbitals hold 9.03 electrons, and dxy + dx²−y² − (dxz + dyz)/2 − dz² is −0.04, with z along the axis of Vzz. These counts move charge from anions to cations, so they compare only between sites with like neighbours, and to about 0.03 electron. A positive imbalance makes Vzz more positive, but uneven p orbitals, which aren't counted, often outweigh it.", "The gradient at Pt1 and Pt2 is what is left of large parts that cancel.", "The gradient at Ni is less sure than the known error says. In our repeats of gradients over 0.3 × 10²¹ V/m² that passed our other checks, our DFT code's and VASP's sizes differed by over a quarter at 17 of 48 sites of Ni, against 4% of the sites of most other elements.", "At Ni, a coarser mesh of k-points may change the gradient by up to a quarter, or by 0.04 × 10²¹ V/m² where it is small.", "We haven't compared a gradient at Pt1 and Pt2 with measurement, so the known error doesn't cover it.", "Where the asymmetry is near 1, Vzz's sign and axis say little."]}, "run_times": {"this_property": ["Our DFT code, r²SCAN single point with electric field gradients, 3 runs (9 atoms, 3,993 k-points, spin-polarised): 67 s to 3.4 min each on 16 vCPUs (Intel Xeon), summing to 6.2 min.", "Our DFT code, r²SCAN search for the lowest filling of the orbitals with electric field gradients (9 atoms, 3,993 k-points, spin-polarised): 3.7 min on 16 vCPUs (Intel Xeon).", "Our DFT code, r²SCAN single point with electric field gradients on a coarser k-mesh as a check, 3 runs (9 atoms, 1,536 k-points, spin-polarised): 1.7 to 2.4 min each on 4 vCPUs (Intel Xeon), summing to 6.5 min.", "Our DFT code, r²SCAN search for the lowest filling of the orbitals with electric field gradients on a coarser k-mesh as a check (9 atoms, 1,536 k-points, spin-polarised): 5.9 min on 4 vCPUs (Intel Xeon).", "Our DFT code, r²SCAN single point (9 atoms, 1,080 k-points, spin-polarised): 42 s on 16 vCPUs (AMD EPYC).", "Together these used 3.7 vCPU-hours."]}}